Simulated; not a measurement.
{"formula": "Cs(H3PO4)(H2PO4)", "space_group": "P2_1/c", "property": "refractive index and optical absorption", "method": {"name": "r²SCAN by independent particles, moved to HSE06's gap, without excitons, local fields, phonons or spin–orbit coupling", "program": "dft", "known_error": "In our tests on 54 crystals with direct gaps over 1.2 eV, it missed the refractive index measured below the gap by 3% on average, while Abbe numbers were about a quarter too high, and absorption near the edge was often only half the measured."}, "notes": ["The onsets share the error of HSE06's gap. In our tests on 19 crystals other than halides to which it gave over 6 eV, HSE06 missed the measured gap, mostly an edge of absorption, by 0.65 eV on average, and was usually too narrow.", "The remaining notes are on the crystal's structure and ground state.", "The gap in r²SCAN is typically 20 to 30% too narrow, by our tests."], "caution": "The crystal's structure or ground state is in some doubt; see the notes after the results.", "values": {"refractive_index_at_long_wavelengths": 1.51, "electronic_permittivity": 2.28, "refractive_index_at_589_nm": 1.52, "refractive_index_at_589_nm_by_polarisation": {"at 27° from a": 1.5, "at 20° from c": 1.53, "along b": 1.53}, "birefringence_at_long_wavelengths": 0.029, "birefringence_at_589_nm": 0.03, "abbe_number": 86, "onset_of_direct_absorption_at_1_per_μm_eV": 8.53, "onset_above_band_gap_eV": 1.08, "onset_of_direct_absorption_at_10_per_μm_eV": 9.31, "direct_absorption_at_589_nm_per_μm": 0, "efficiency_of_an_ideal_solar_cell_0.5_μm_thick_by_direct_absorption_percent": 0.0}, "structure": {"cell": {"a": 10.891, "b": 7.775, "c": 9.516, "beta": 96.22}, "sites": [["Cs", "4e", 0.2332, 0.1794, 0.0516], ["H", "4e", 0.0593, 0.5109, 0.84], ["H", "4e", 0.0968, 0.7335, 0.5241], ["H", "4e", 0.2637, 0.5511, 0.2044], ["H", "4e", 0.4244, 0.703, 0.464], ["H", "4e", 0.4299, 0.5134, 0.8288], ["P", "4e", 0.0722, 0.6875, 0.2409], ["P", "4e", 0.4396, 0.6975, 0.1791], ["O", "4e", 0.0592, 0.1172, 0.3172], ["O", "4e", 0.0609, 0.7026, 0.8702], ["O", "4e", 0.1127, 0.6877, 0.6239], ["O", "4e", 0.1611, 0.5376, 0.2664], ["O", "4e", 0.3472, 0.5489, 0.1501], ["O", "4e", 0.4214, 0.6592, 0.5639], ["O", "4e", 0.4322, 0.7143, 0.8188], ["O", "4e", 0.4301, 0.1167, 0.3344]], "relaxed_in": "r²SCAN", "starting_structure": "a calculated one from the Materials Cloud three-dimensional crystals database, as copied in the data set Massive Atomic Diversity"}, "ground_state": {"method": "r²SCAN", "program": "dft", "energy_above_hull_meV_per_atom": 0, "magnetic_order": "none"}, "notes_on_the_results": {"notes": ["Every transition is moved up by 1.11 eV, which makes the least direct gap 7.47 eV, as in HSE06. That is also its band gap, to within 0.02 eV.", "The transition across r²SCAN's least direct gap, at Γ, is forbidden or nearly so: its Kane energy 2|p|²/m is under 0.01 eV. The first transition at that point whose mean Kane energy is 1 eV or more lies 1.45 eV higher.", "Direct absorption that is under 1 per μm, but can still matter in a thick piece, begins at the least direct gap of 7.47 eV.", "Some polarisation reaches 1 per μm at 8.32 eV, and at 8.67 eV all of them do, a spread of 0.35 eV. The first polarisation lies at 12° from a and the last at 35° from c, 73° apart.", "Up to 14 eV, the mean ε₂, smoothed by 0.1 eV, has a peak of 2.3 at 12.9 eV.", "The remaining notes are on the crystal's structure and ground state.", "Learned potentials relaxed some other structures of this formula and put them higher, and DFT didn't calculate them, so one may still be lower."]}, "run_times": {"this_property": ["HSE06 single point with band energies (64 atoms, 8 k-points, bands at 4 k-points): 31 s on 32 vCPUs (AMD EPYC).", "r²SCAN single point with independent-particle optics (64 atoms, 24 k-points, 12-point k-mesh for the optics, 333 bands, k·p interpolation between the k-points): 49 s on 16 vCPUs (AMD EPYC).", "r²SCAN single point with independent-particle optics (64 atoms, 24 k-points, 1 k-point for the optics, 124 empty bands): 31 s on 16 vCPUs (AMD EPYC).", "Together these used 38 vCPU-minutes."]}}